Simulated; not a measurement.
{"formula": "NdNiGa", "space_group": "Pnma", "property": "orbital make-up of the electronic states", "method": {"name": "r²SCAN, with Löwdin's projections of the states", "program": "our DFT code", "known_error": "In our tests on 61 crystals, our DFT code and VASP agreed within 0.05 eV on a centre and 1 point on a share nine times in ten, but another choice of orbitals often changes a share by 10 to 60% of itself, and typically moves a centre by 0.1 eV, or by 0.3 for an early metal's d and 0.7 for a metal's p."}, "notes": ["Our DFT code projects the states on free atoms' orbitals, made orthogonal by Löwdin's method, and our own script averages over energy, so counts and shares are approximate.", "A shell's centre is the mean energy of the middle 80% of its filled states, over all its element's atoms, and its marks are the means around their 10% and 90% points. Its count includes its share of the bonds, so a formally empty shell has one too.", "Energies are from the Fermi level, and states are counted down to −12 eV, or −17 for Nd 5d, Ga 4s and Ga 4p. A shell may have gaps between its marks, so its centre is a mean and needn't be a level. Weight in a distant band can pull a mark far out, and the centre too.", "Densities of states are of both spins, and are converged to about 5%, except beside narrow peaks and in dips. Those at the Fermi level are averaged over about 0.1 eV, so beside a steep edge they take in its tail.", "The rest of the states lies in shells that aren't named, such as most elements' outer s, or in no orbital, as between the atoms. Most metals' empty p shells aren't projected on, so their neighbours' counts and shares take in part of that weight.", "The d shell of Nd is wide enough to take in part of the neighbours' states, so its weight in the filled states and at the Fermi level can be too high.", "The remaining notes are on the crystal's structure and ground state.", "Nd is calculated as trivalent, with its 4f electrons held in the core, so their moment and levels are left out. Its PAW file is pslibrary's, regenerated with an added f projector that was set by agreement with VASP."], "structure": {"cell": {"a": 7.366, "b": 4.533, "c": 6.792}, "sites": [["Nd", "4c", 0.0317, 0.25, 0.183], ["Ni", "4c", 0.351, 0.25, 0.9249], ["Ga", "4c", 0.185, 0.25, 0.6092]], "relaxed_in": "r²SCAN", "starting_structure": "a calculated one from the Materials Project"}, "values": {"filled_shells": {"Nd 5d": {"electrons_per_atom": 2.4, "centre_eV": -2.24, "lower_mark_eV": -6.0, "upper_mark_eV": -0.3}, "Ni 3d": {"electrons_per_atom": 8.8, "centre_eV": -1.86, "lower_mark_eV": -2.7, "upper_mark_eV": -1.1}, "Ga 4s": {"electrons_per_atom": 1.2, "centre_eV": -6.59, "lower_mark_eV": -7.7, "upper_mark_eV": -3.4}, "Ga 4p": {"electrons_per_atom": 2.3, "centre_eV": -2.29, "lower_mark_eV": -4.2, "upper_mark_eV": -0.4}}, "states_at_the_fermi_level_per_eV_per_atom": 0.63, "mean_states_per_eV_per_atom_in_ranges_from_the_fermi_level": {"−1.5 to 0 eV": 0.82, "−0.3 to 0 eV": 0.7, "0 to 0.3 eV": 0.65, "0 to 1.5 eV": 0.5}, "shares_at_the_fermi_level_percent": {"Nd 5d": 35, "Ni 3d": 30, "Ga 4p": 27, "Ga 4s": 1, "the rest": 6}, "states_at_the_fermi_level_per_eV_per_atom_of_its_element": {"Nd 5d": 0.66, "Ni 3d": 0.57, "Ga 4s": 0.024, "Ga 4p": 0.5}}, "ground_state": {"method": "r²SCAN", "program": "our DFT code", "energy_above_hull_meV_per_atom": 0, "magnetic_order_without_4f_moments": "none"}, "notes_on_the_results": {"notes": ["Within 1.5 eV of the Fermi level the density of states, per eV and atom and averaged over about 0.1 eV, is highest (2.24) at the lower end of that range. Within 1.5 eV of the Fermi level it is lowest (0.28) at +1.15 eV."]}, "run_times": {"this_property": ["Our DFT code, r²SCAN single point with density of states (12 atoms, 240 k-points, 1,350-point k-mesh for the density of states): 45 s on 16 vCPUs (AMD EPYC)."]}}